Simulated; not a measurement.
{"formula": "Y4Ga2O9", "space_group": "P2_1/c", "property": "point defect", "of": {"defect": "F on O's site", "site": ["O", "4e", 0.1882, 0.0058, 0.6052]}, "method": {"name": "r²SCAN supercell at one k-point, searched from several starting structures in PBEsol, corrected for its size, and set against HSE06's band edges", "program": "VASP 6.6.1, with our DFT code for the band edges and the permittivity, and pydefect 0.10.1 for the correction"}, "notes": ["The remaining notes are on the crystal's structure and ground state.", "The gap in r²SCAN is typically 20 to 30% too narrow, by our tests."], "caution": "Some of these results are doubtful; see the notes after them.", "structure": {"cell": {"a": 7.359, "b": 10.535, "c": 11.307, "beta": 107.87}, "sites": [["Y", "4e", 0.0841, 0.115, 0.4095], ["Y", "4e", 0.236, 0.6183, 0.7201], ["Y", "4e", 0.2741, 0.1001, 0.7995], ["Y", "4e", 0.4079, 0.6309, 0.058], ["Ga", "4e", 0.0851, 0.6729, 0.3914], ["Ga", "4e", 0.4463, 0.1678, 0.1209], ["O", "4e", 0.0251, 0.5149, 0.3266], ["O", "4e", 0.0351, 0.2345, 0.7478], ["O", "4e", 0.1179, 0.7393, 0.5455], ["O", "4e", 0.1882, 0.0058, 0.6052], ["O", "4e", 0.3136, 0.2356, 0.9719], ["O", "4e", 0.3213, 0.7315, 0.387], ["O", "4e", 0.3342, 0.0009, 0.3915], ["O", "4e", 0.4333, -0.0018, 0.141], ["O", "4e", 0.4783, 0.2467, 0.7688]], "relaxed_in": "r²SCAN", "starting_structure": "a calculated one from the Materials Project"}, "values": {"host_band_gap_eV": 5.34, "stable_charges": [1], "further_charges_may_be_stable": true, "transition_levels": [], "formation_energy_with_fermi_level_at_valence_band_top_eV": {"+1": -3.13}, "formation_energy_with_fermi_level_in_mid_gap_eV": -0.46, "growth_for_these_energies": {"favours_the_defect": "most", "chemical_potentials_from_elements_at_0_K_eV": {"F": -4.77, "O": -3.65}, "in_equilibrium_with": ["the phases into which the crystal would decompose, in its place", "elemental Ga", "solid Y₂O₃ from the Materials Project", "solid Y₃Ga₅O₁₂ from the Materials Project", "solid YOF from the Materials Project"]}}, "ground_state": {"method": "r²SCAN", "program": "our DFT code", "energy_above_hull_meV_per_atom": 29, "magnetic_order": "none"}, "notes_on_the_results": {"notes": ["Charges from +1 to −1 were calculated, in a supercell of 120 atoms whose images lie 11.4 Å apart. There, at one mean-value k-point, away from Γ, VASP relaxed 13 defect structures with PBEsol, and then, with r²SCAN, the best at each charge that the defect held. A relaxation stops, often at its first step in the second functional, once it is predicted to gain under 4 meV more in the first or 8 meV in the second, and that gain is counted. One that runs out of steps may have up to 50 meV left. The size correction (after Kumagai and Oba) uses a static permittivity of 12.8 to 14.7 by axis. Of three sites it is on the one that is lowest at a charge of +1, by 0.72 and 0.78 eV in PBEsol. Its other charges were started only there, and on another site its levels may differ. Of the nine sites that O has, only three were calculated.", "Aligned by the mean electrostatic potential, HSE06's valence-band top lies 0.76 eV below r²SCAN's, and its conduction-band bottom 0.31 eV above r²SCAN's, whose gap is 4.26 eV with the supercell's settings. Unless it is said below, a deep level stays put while those edges move, so its depth changes by that edge's shift.", "At a charge of +1, it has 4 Y at 2.45 to 2.60 Å and 2 O at 2.85 to 2.91 Å, where O had 4 Y at 2.32 to 2.40 Å and 2 O at 2.90 to 2.93 Å. At a charge of −1, it has 4 Y at 2.40 to 2.70 Å and 1 O at 2.84 Å, where O had 4 Y at 2.32 to 2.40 Å and 1 O at 2.90 Å.", "These energies put the crystal 29 meV per atom above its competing phases of other formulas, which is within the functional's error, so it is taken as level with them, which narrows the chemical potentials' range or fixes them.", "The following capture's numbers are only for information, and aren't settled, since the energy of one of its two charges isn't. At a charge of −1 the defect can capture a hole from the valence-band top, which frees 3.87 eV. The atoms then move, by 5.3 amu^½ Å in mass-weighted distance, and give 1.68 eV to phonons, so the emission peaks at 2.19 eV. Of that relaxation, 0.26 eV is the correction for the cell's size, mostly for the ions' polarisation beyond it. The motion and its forces are only those within the cell. By the forces that set off that motion, the phonons' mean energy is 48 meV, and so the Huang–Rhys factor is 35. That makes the band 0.67 eV wide at half its height in the cold, and 0.78 eV at 300 K. The two states' parabolas cross 0.71 eV up, which is the classical barrier to capture without light. Any error in HSE06's gap passes into these energies. This capture is at the level (0/−1), 3.87 eV above the valence-band top and 1.46 eV below the conduction-band bottom. That isn't among the levels above, since the state at a charge of 0 misses being stable by 0.41 eV where it comes nearest. In that state, with one unpaired electron and 43% of the atoms' spin on one Ga and one O, it has 4 Y at 2.40 to 2.66 Å and 2 O at 2.81 to 2.93 Å, where O had 4 Y at 2.32 to 2.40 Å and 2 O at 2.90 to 2.93 Å.", "At a charge of −1, but for the move of the conduction-band bottom to HSE06's, electrons are bound hardly more deeply than in the perfect crystal, if at all, and may lie on the host. So that charge isn't counted. Whether a charge more negative than +1 is stable isn't known, since that turns on an energy that this method can't give.", "These numbers aren't settled, and are only for information. With the Fermi level at the valence-band top, the formation energy came out at 1.56 eV at a charge of 0 and 5.44 eV at −1. Counted from the valence-band top, the runs put the level (+1/−1) at 4.28 eV.", "F₂ and O₂ are taken as no richer than at 1000 K and 1 bar, and all else is at 0 K. With the Fermi level less than 3.13 eV above the valence-band top its energy is below zero, so it would form until it had pushed the Fermi level back.", "Only the nearest neighbours are listed, so longer bonds may be left out. HSE06 often makes so wide a gap too narrow, by a few tenths of an eV or, in the widest, by over 2 eV, so levels may lie further from one edge or both than is given, and one just inside the true gap may be missed. The edges' error also passes into the formation energies of charged states, and of those with a shallow or localised carrier."], "on_the_method": {"known_error": "Twenty donors' levels were 0.15 eV from measured ones on average, but the seven deeper than 0.1 eV were 0.4 off and the worst 1.4; formation energies were 0.5 eV off for Schottky and Frenkel pairs, nearly all in halides, and a like calculation of neutral oxygen vacancies was 0.8 eV off."}}, "run_times": {"this_property": ["Our DFT code, r²SCAN single point (60 atoms, 12 k-points): 13 s on 16 vCPUs (Intel Xeon).", "Our DFT code, HSE06 single point with band energies (60 atoms, 6 k-points, bands at 1 k-point): 2.7 min on 32 vCPUs (Intel Xeon).", "Our DFT code, r²SCAN single point with band energies (60 atoms, 24 k-points, bands at 4 k-points): 22 s on 16 vCPUs (Intel Xeon).", "Our DFT code, r²SCAN DFPT Γ-point phonons, permittivity and Born charges with their ground state (60 atoms, 12 k-points, further k-points of its own for the field's response): 8.4 min on 16 vCPUs (Intel Xeon).", "pydefect, finite-size charge corrections, 13 runs: 2 to 4 s each on 4 vCPUs (AMD EPYC), summing to 39 s.", "Its runs, timed or not, include those on the perfect crystal, and any on an element, but not those behind its hull of competing phases."]}}